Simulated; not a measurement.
{"title": "A matched pair for the selective deposition of Mo: Mo(CO)₆, with triazole as the inhibitor, on Mo(110) and on SiO₂", "precursor": "Mo(CO)₆ [hexacarbonylmolybdenum]", "inhibitor": "triazole [1,2,4-triazole]", "co-reactant": "H₂ [hydrogen]", "series": ["Selective deposition: Mo(CO)₆ [hexacarbonylmolybdenum], after each inhibitor, on two surfaces. The first is bare Mo(110), and the second is amorphous SiO₂ with 4.1 OH per nm²"], "method": "Plane-wave PAW DFT, on periodic slabs. Learned potentials quenched any glass and proposed the poses and paths, and r²SCAN+rVV10 refined the lowest, so it gives the structures, bond lengths and charges. The other functionals' energies are single points on those structures, with hybrids only where the slab has a gap. A lower pose or path may exist, and only a few sorts of first reaction were searched. On a layer those were up to three sorts at what is left of the surface, and one attack on the inhibitor.", "known_errors": "Such calculations failed our test of whether they predict a measured selectivity. A kinetic rule, which we fixed beforehand, turned their energies into a call of growth on one surface, on the other, or with no selectivity. It was right for 22 of 50 published cases (44%), where always saying “no selectivity” is right for 25. Of the 25 selective cases it got 6 and had 3 backwards, and it called 9 of the other 25 selective. Where all the functionals agreed it was right for 19 of 38. On 24 further cases it got 11, as does that same guess. This tests the slabs, the energies and that rule together, and says nothing of any one energy's accuracy. The simpler comparisons of rates that are given here weren't tested themselves, and neither they nor the methods' agreement should be read as a forecast of whether or where a film grows. Each surface is one small, ideal patch, which is taken to stay as it is. A rate is that of the most reactive site that was found, however scarce, so a face with few such sites can seem as reactive as one with many. Steps, grain boundaries, dirt, later reactions, the precursor's decomposition in the gas and the growth of nuclei are left out, so a ratio of first steps' rates isn't a film's selectivity. This method's transition states missed our check against measurements: r²SCAN+rVV10 put 18 of 19, mostly of small molecules on silicon and metals, lower against the gas than experiments do, and was off by 0.38 eV on average (76% of their mean size, or 3.7 decades in a rate at 250 °C), and rev-vdW-DF2 by 0.30 eV (59%). A second check judged r²SCAN+rVV10's mean errors by pass marks that we fixed beforehand. Its measurements are mostly of small molecules, and its desorptions mostly of weakly bound ones, near 200 K. The 55 free-energy barriers to desorption from metals were 22% off, mostly too high, which passes, but is no better than guessing one value for all (rev-vdW-DF2 was 30% off, mostly too low, and misses). Without Au and Ag r²SCAN+rVV10's error is 32%, which would miss. The 31 on bare oxides and graphite were 18% off, which passes (rev-vdW-DF2 was 29% off, and misses). The 20 prefactors of desorption were 1.5 decades off, mostly too high, which only just passes, but is no better than guessing one value for all. The 16 free-energy barriers to a first reaction on metals were 26% off, mostly too low, which misses (rev-vdW-DF2 was 26% off, mostly too low, and misses). The 14 free-energy barriers to a layer's decomposition on metals were 51% off, mostly too high, which misses, and is no better than guessing one value for all (rev-vdW-DF2 was 50% off, and misses). The worst was four times too high, in a perfect layer that left its fragments no free site, and 3 more layers gave no value. The 10 chances that a precursor reacts at a collision were 4.2 decades off, too high in 8, which misses, and is no better than guessing one value for all (rev-vdW-DF2 was 4.0 decades off, too high in 8, and misses). About half of those references are our estimates from the dose that saturates a face, whereas the calculation is for its best site. The 12 chances that H₂ or CH₄ reacts at a collision with a metal were 1.6 decades off, too high in 12, which passes (rev-vdW-DF2 was 1.0 decades off, too high in 10, and passes). The 43 full layers' densities were 27% off, which misses. On metals the outcome was right for 42 of 43 molecules that react on heating, and 18 of 27 that leave whole, which misses. Another 5 of its slowest cases hadn't ended. No rate was checked for a precursor of Mo, Ru or Hf, on a native oxide, or for any precursor on a layer. The SiO₂ slab isn't in its lowest form. The values here count from the slab as it was prepared, unless they say otherwise.", "definitions": "Energies are electronic ones, in eV, with no zero-point term. A binding energy, a top and a reaction energy count from the surface and the molecule apart, and are negative where they lie lower. A reaction's top is its highest saddle, or what stands in for one, and its products may lie higher still. Its barrier is that top above the whole molecule's bound state, as it's given. No barrier was searched between that state and the gas or a path's start, so the desorption barrier is taken as the binding's size. A reaction's values are those of the site where its path was followed, and its product may lie lower at another. A table of the fastest reaction's rates takes each method's own fastest at each temperature. But on a layer each reaction's way in from the gas was followed too, and gives the top where it's the harder step. A layer's loss counts from the intact layer, with any co-reactant apart. It's that of one of the better-held molecules, so a weaker one may go sooner, and the last ones later. A method that has no value for it is given r²SCAN+rVV10's in the fates. Those and the uptakes are a freshly dosed layer's, before any co-reactant. A star marks what is bound to the surface, and ·H a molecule or ligand that has taken up a hydrogen.", "rates": {"about": "Rates are by transition-state theory, from each named method's energies on r²SCAN+rVV10's structures, with a value for each temperature. The spread is the range of the methods' logarithms. rev-vdW-DF2 and optB88-vdW are close kin, so their agreement shows little. Gases are ideal, with their translation, rigid rotation, symmetry number and spin. Calculated vibrations are r²SCAN+rVV10's harmonic ones, of the whole molecule and of the surface's light atoms that it engages. A small imaginary one counts as real, and any under 50 cm⁻¹ is raised to that. Vibrations from the clean face are r²SCAN+rVV10's harmonic ones for the same sort of state without the inhibitor, so they leave out any entropy that crowding takes. Estimated vibrations come from a rule of ours, which turns a gas's rigid motions into soft vibrations and is fitted to calculated ones, so their prefactors are only typical ones. On 919 calculated states, most of them outside that fit, it misses the free energy's thermal part by 12% on average (about 13-fold in a rate at 280 °C), and by far more with bulky ligands, so it's shifted to match a like calculated state where there is one. For a bulky precursor that is bonded or reacting on an insulator's layer, that shift instead comes from fits of ours to how tightly its structure is held, made on about 4,000 calculated states. With each face left out in turn, they miss those states' thermal part by 5% on average (about threefold in a rate at 250 °C). They're less sure in the most crowded states, and at a top that is no saddle. On a conductor's layer the same fits are used, and are less sure, since they were made on insulators. They're corrected there by half of their mean miss on the clean face, for that precursor or else for others. Every site is taken to cover 0.2 nm², to match the calculated one, to ignore its neighbours and to trap each molecule that strikes it while it's empty. Desorption follows from that by detailed balance. “At once” marks a constant over kT/h, about 10¹³ s⁻¹, where this theory fails and no spread is given. A reaction's rate is how fast an unreacted site is converted for good, if that were its only reaction. A product can fall back until its by-product leaves, or until a further step uses it up, which is assumed to take a second. Only the time that a site spends unreacted is counted, so a rate can exceed that step's. A reaction with no barrier, whose product lies below the bound molecule, is taken straight from the gas, with no wait as that molecule, so its rate is an upper limit. A layer's group that leaves as a molecule counts as lost only once it's in the gas. An H atom that splits off an arriving molecule on a metal is assumed not to return. The rate includes the wait for a molecule, so it can't exceed the collisions, and methods that all reach that limit may still differ on the barrier. Tunnelling, other conformers and a weakly bound molecule's free gliding are left out, so the spread isn't the whole error. These are single steps on an ideal face, and not rates of growth.", "celsius": [150, 250, 350], "pressures_Pa": {"precursor": 10, "inhibitor": 100, "co-reactant": 100}}, "surfaces": {"Mo(110)": {"is": "bare Mo(110)", "work_function_eV": {"r²SCAN+rVV10": 4.74}}, "SiO₂": {"is": "amorphous SiO₂ with 4.1 OH per nm²", "note": "This is one patch of 1.5 nm² of one glass, whose sites differ from each other and from other patches'. It has strained small rings, and hollows about 5 Å deep.", "slab's_band_edges_from_the_vacuum_eV": {"r²SCAN+rVV10": {"highest_filled": -8.15, "lowest_empty": -1.93}, "HSE06-D3(BJ)": {"highest_filled": -9.09, "lowest_empty": -1.75}}}}, "precursor_on_the_clean_surfaces": {"Mo(110)": {"cell": "1.12 nm², 64 atoms before the gas, 3×3 k-points and 540 eV", "doubts": ["Some of these results are doubtful; see the notes after them."], "whole_molecule": {"held_by": "9 bonds between its C and the face's Mo, 4 bonds between its Mo and the face's Mo and 5 bonds between its O and the face's Mo", "shortest_distances_Å": {"its C to the face's Mo": 2.02, "its Mo to the face's Mo": 2.69, "its O to the face's Mo": 2.12}, "its_most_stretched_bond": "Mo–C, by 22%", "bader_charge_of_the_bound_molecule_e": -3.18, "binding_energy_eV": {"r²SCAN+rVV10": -5.35, "rev-vdW-DF2": -4.77, "optB88-vdW": -4.51, "spread": "0.84 eV (16%)"}, "vibrations": "calculated", "desorption": {"log10_prefactor_per_second_at_250_C": 20.0, "log10_rate_constant_per_second": {"r²SCAN+rVV10": [-44.3, -32.0, -23.7], "rev-vdW-DF2": [-37.4, -26.4, -19.0], "optB88-vdW": [-34.3, -23.9, -16.9], "spread": [10.0, 8.1, 6.8]}}}, "fastest_reaction_by_r²SCAN+rVV10_at_250_C": {"equation": "Mo(CO)₆ → Mo(CO)₅* + CO*", "doubts": ["Some of these results are doubtful; see the notes after them."], "sort": "scission of its Mo–CO bond", "lengths_at_its_top_Å": {"Mo–C, parting": 2.7}, "bader_charge_of_the_gas's_atoms_at_its_end_e": -3.06, "reaction_energy_eV": {"r²SCAN+rVV10": -5.92, "rev-vdW-DF2": -5.3, "optB88-vdW": -5.03, "spread": "0.89 eV (15%)"}, "vibrations": "calculated", "log10_prefactor_per_second_at_250_C": 12.5, "notes_on_the_results": {"doubts": ["One of its bonds parts where no saddle was located, so its saddle is that of another stage.", "Its reaction energy is that of a lower form of the product, to which no way was calculated."]}}, "notes_on_the_results": {"doubts": ["The bound molecule has a bond far longer than in the gas (Mo–C, by 22%), so it's only loosely called whole."]}}, "SiO₂": {"cell": "1.45 nm², 101 atoms before the gas, 1×1 k-points and 540 eV", "whole_molecule": {"held_by": "2 hydrogen bonds between its O and the face's H", "shortest_distances_Å": {"its O to the face's H": 1.9}, "bader_charge_of_the_bound_molecule_e": 0.0, "binding_energy_eV": {"r²SCAN+rVV10": -0.76, "rev-vdW-DF2": -0.64, "optB88-vdW": -0.95, "HSE06-D3(BJ)": -0.89, "ωB97M-V": -0.78, "spread": "0.31 eV (41%)"}, "vibrations": "calculated", "desorption": {"log10_prefactor_per_second_at_250_C": 17.6, "log10_rate_constant_per_second": {"r²SCAN+rVV10": [9.9, 11.4, 12.3], "rev-vdW-DF2": [11.3, 12.5, "at once"], "optB88-vdW": [7.5, 9.5, 10.8], "HSE06-D3(BJ)": [8.3, 10.1, 11.3], "ωB97M-V": [9.6, 11.1, 12.2], "spread": [3.8, 3.0, null]}}}, "fastest_reaction_by_r²SCAN+rVV10_at_250_C": {"equation": "Mo(CO)₆ → Mo(CO)₅* + CO", "sort": "loss of its CO to the gas", "lengths_at_its_top_Å": {"Mo–C, parting": 3.02, "Mo–O, forming": 2.88}, "reaction_energy_with_the_by_product_in_the_gas_eV": {"r²SCAN+rVV10": 0.25, "rev-vdW-DF2": 0.41, "optB88-vdW": 0.06, "HSE06-D3(BJ)": 0.16, "ωB97M-V": 0.05, "spread": "0.36 eV (144%)"}, "desorption_barrier_of_the_by_product_eV": {"r²SCAN+rVV10": 0.11, "rev-vdW-DF2": 0.09, "optB88-vdW": 0.14, "HSE06-D3(BJ)": 0.12, "ωB97M-V": 0.11, "spread": "0.05 eV (45%)"}, "vibrations": "calculated", "log10_prefactor_per_second_at_250_C": 13.3}}}, "inhibitor_on_the_clean_surfaces": {"Mo(110)": {"cell": "1.12 nm², 64 atoms before the gas, 3×3 k-points and 510 eV", "whole_molecule": {"held_by": "3 bonds between its N and the face's Mo and 5 bonds between its C and the face's Mo", "shortest_distances_Å": {"its N to the face's Mo": 2.11, "its C to the face's Mo": 2.42}, "its_most_stretched_bond": "C–N, by 11%", "bader_charge_of_the_bound_molecule_e": -1.12, "binding_energy_eV": {"r²SCAN+rVV10": -2.39, "rev-vdW-DF2": -2.12, "optB88-vdW": -2.04, "spread": "0.35 eV (15%)"}, "vibrations": "calculated", "desorption": {"log10_prefactor_per_second_at_250_C": 18.5, "log10_rate_constant_per_second": {"r²SCAN+rVV10": [-9.9, -4.5, -0.8], "rev-vdW-DF2": [-6.7, -1.8], "optB88-vdW": [-5.7, -1.0, 2.1]}}}, "fastest_reaction_by_r²SCAN+rVV10_at_250_C": {"equation": "triazole → C₂H₃N₃*, with its ring open", "doubts": ["Some of these results are doubtful; see the notes after them."], "sort": "scission of its N–N bond", "lengths_at_its_top_Å": {"N–N, parting": 1.88}, "bader_charge_of_the_gas's_atoms_at_its_end_e": -1.88, "reaction_energy_eV": {"r²SCAN+rVV10": -4.49, "rev-vdW-DF2": -4.1, "optB88-vdW": -4.04, "spread": "0.45 eV (10%)"}, "vibrations": "calculated", "log10_prefactor_per_second_at_250_C": 13.3, "notes_on_the_results": {"doubts": ["Its reaction energy is that of a lower form of the product, to which no way was calculated."]}}, "other_reactions": [{"equation": "triazole → C₂H₂N₃* + H*, by C–H scission", "doubts": ["Some of these results are doubtful; see the notes after them."], "r²SCAN+rVV10": {"reaction_energy_eV": -3.11}, "notes_on_the_results": {"doubts": ["Its reaction energy is that of a lower form of the product, to which no way was calculated."]}}]}, "SiO₂": {"cell": "1.45 nm², 101 atoms before the gas, 1×1 k-points and 540 eV", "whole_molecule": {"held_by": "2 hydrogen bonds between its N and the face's H and 1 hydrogen bond between its H and the face's O", "shortest_distances_Å": {"its N to the face's H": 1.81, "its H to the face's O": 1.92}, "bader_charge_of_the_bound_molecule_e": 0.07, "binding_energy_eV": {"r²SCAN+rVV10": -1.26, "rev-vdW-DF2": -1.18, "optB88-vdW": -1.33, "HSE06-D3(BJ)": -1.24, "ωB97M-V": -1.26, "spread": "0.15 eV (12%)"}, "vibrations": "calculated", "desorption": {"log10_prefactor_per_second_at_250_C": 17.3, "log10_rate_constant_per_second": {"r²SCAN+rVV10": [3.5, 6.2, 7.9], "rev-vdW-DF2": [4.5, 6.9, 8.6], "optB88-vdW": [2.6, 5.4], "HSE06-D3(BJ)": [3.8, 6.4, 8.1], "ωB97M-V": [3.5, 6.2, 8.0]}}}, "fastest_reaction_by_r²SCAN+rVV10_at_250_C": {"equation": "OH* + triazole → C₂H₂N₃* + H₂O", "sort": "condensation of its N–H with the face's O–H group", "lengths_at_its_top_Å": {"N–H, parting": 1.01, "Si–O, parting": 1.68, "H–O, forming": 2.32, "Si–N, forming": 2.07}, "reaction_energy_with_the_by_product_in_the_gas_eV": {"r²SCAN+rVV10": 0.5, "rev-vdW-DF2": 0.46, "optB88-vdW": 0.4, "HSE06-D3(BJ)": 0.43, "ωB97M-V": 0.46, "spread": "0.10 eV (20%)"}, "desorption_barrier_of_the_by_product_eV": {"r²SCAN+rVV10": 0.73, "optB88-vdW": 0.74, "HSE06-D3(BJ)": 0.73, "ωB97M-V": 0.67}, "vibrations": "calculated", "log10_prefactor_per_second_at_250_C": 11.4}, "other_reactions": [{"equation": "triazole → C₂H₂N₃* + H*, by N–H scission, opening one of the face's Si–O bonds", "r²SCAN+rVV10": {"reaction_energy_eV": -0.12}, "notes_on_the_results": {"doubts": ["At 250 °C its product mostly falls back."]}}]}}, "inhibitor_layers": {"Mo(110)": {"form": "a layer of C₂H₃N₃ from triazole, held by N–Mo and C–Mo bonds (triazole → C₂H₃N₃*)", "molecules_in_the_cell": 4, "molecules_per_nm2": 2.6, "height_Å": 2.8, "bonds_to_the_face": {"C–Mo": {"for_each_molecule": 3.2, "mean_Å": 2.44}, "N–Mo": {"for_each_molecule": 6.2, "mean_Å": 2.14}}, "share_of_the_face_hidden_from_above": 0.7, "widest_opening_from_above_Å": 2.4, "widest_opening_with_one_missing_Å": 5.6, "energy_of_adding_the_first_eV": {"r²SCAN+rVV10": -4.88, "rev-vdW-DF2": -4.53, "optB88-vdW": -4.46, "spread": "0.42 eV (9%)"}}, "SiO₂": {"form": "a layer of C₂H₂N₃ from triazole, held by N–Si bonds, in place of some of the face's OH (triazole + OH* → C₂H₂N₃* + H₂O)", "molecules_in_the_cell": 5, "molecules_per_nm2": 3.4, "height_Å": 2.0, "bonds_to_the_face": {"N–Si": {"for_each_molecule": 1.0, "mean_Å": 1.75}}, "hydrogen_bonds": {"the face's O–H to its N": {"for_each_molecule": 0.2, "mean_Å": 1.77}}, "share_of_the_face_hidden_from_above": 0.66, "widest_opening_from_above_Å": 3.5, "widest_opening_with_one_missing_Å": 3.4, "face's_protons_left_in_the_cell": {"O–H": 1}, "energy_of_adding_the_first_eV": {"r²SCAN+rVV10": 0.08, "rev-vdW-DF2": 0.05, "optB88-vdW": -0.01, "HSE06-D3(BJ)": 0.02, "ωB97M-V": 0.09, "spread": "0.10 eV"}, "loss_by_heat": {"equation": "C₂H₂N₃* + H* → triazole", "doubts": ["Some of these results are doubtful; see the notes after them."], "reaction_energy_with_the_by_product_in_the_gas_eV": {"r²SCAN+rVV10": 2.02, "rev-vdW-DF2": 1.86, "optB88-vdW": 2.08, "HSE06-D3(BJ)": 1.97, "ωB97M-V": 2.05, "spread": "0.22 eV (11%)"}, "vibrations": "calculated", "log10_rate_per_molecule_per_second": {"r²SCAN+rVV10": [-5.5, -1.1, 1.9], "rev-vdW-DF2": [-3.6, 0.4, 3.2], "optB88-vdW": [-6.2, -1.7], "HSE06-D3(BJ)": [-4.9, -0.6, 2.3], "ωB97M-V": [-5.9, 1.6]}, "notes_on_the_results": {"doubts": ["Another proposed path, which might be lower, came to nothing in DFT.", "The step C₂H₂N₃* + H* → triazole uses up a cell's 1 remaining acidic H, so by itself it can take at most 1 of its 5 molecules, and only thins the layer.", "The layer is crowded, in that its weakest molecule gains 0.6 eV less than a lone one in r²SCAN+rVV10. Any one molecule's loss can relieve that, so a fast loss may only thin the layer."]}}, "loss_by_H₂": {"equation": "C₂H₂N₃* + H₂ → triazole + H*", "doubts": ["Some of these results are doubtful; see the notes after them."], "reaction_energy_with_the_by_product_in_the_gas_eV": {"r²SCAN+rVV10": 0.73, "rev-vdW-DF2": 0.61, "optB88-vdW": 0.79, "HSE06-D3(BJ)": 0.6, "ωB97M-V": 0.78, "spread": "0.19 eV (26%)"}, "vibrations": "calculated", "log10_rate_per_molecule_per_second": {"r²SCAN+rVV10": [-12.2, -9.3, -7.2], "rev-vdW-DF2": [-11.7, -8.8, -6.9], "optB88-vdW": [-12.9, -9.8, -7.7], "HSE06-D3(BJ)": [-12.0, -7.1], "ωB97M-V": [-14.9, -11.4, -9.0]}, "notes_on_the_results": {"doubts": ["The layer is crowded, in that its weakest molecule gains 0.6 eV less than a lone one in r²SCAN+rVV10. Any one molecule's loss can relieve that, so a fast loss may only thin the layer."]}}, "notes_on_the_results": {"doubts": ["By r²SCAN+rVV10 this form wouldn't be taken up in 100 s at 100 Pa and then stay for a second, between 100 and 300 °C, so the layer may not form.", "At 200 °C, with the inhibitor at 100 Pa and what it gives off at 0.1 Pa, this layer's free energy is about 1.7 eV a cell above that of a layer of 1 molecule, by r²SCAN+rVV10 and a lone molecule's thermal terms. So it would fill only with more of the inhibitor, or less of that gas."]}}}, "precursor_on_a_full_layer": {"Mo(110)": {"cell": "1.54 nm², with 120 atoms in the slab and its layer, 2×2 k-points and a cutoff of 540 eV", "whole_molecule": {"held_by": "no bond or hydrogen bond, going by distances", "shortest_distances_Å": {"its O to an inhibitor's H": 2.48}, "height_of_its_Mo_above_the_undisturbed_layer's_highest_heavy_atom_Å": 3.5, "bader_charge_of_the_bound_molecule_e": -0.06, "binding_energy_eV": {"r²SCAN+rVV10": -0.63, "rev-vdW-DF2": -0.49, "optB88-vdW": -0.68, "spread": "0.19 eV (30%)"}, "vibrations": "estimated", "desorption": {"log10_prefactor_per_second_at_250_C": 16.4, "log10_rate_constant_per_second": {"r²SCAN+rVV10": [10.2, 11.4, 12.2], "rev-vdW-DF2": [11.9, 12.8, "at once"], "optB88-vdW": [9.6, 10.9, 11.8], "spread": [2.3, 1.9, null]}}}, "fastest_reaction_by_r²SCAN+rVV10_at_250_C": {"doubts": ["Some of these results are doubtful; see the notes after them."], "sort": "scission of its Mo–CO bond", "reaction_energy_eV": {"r²SCAN+rVV10": -2.25, "rev-vdW-DF2": -1.81, "optB88-vdW": -1.66, "spread": "0.59 eV (26%)"}, "vibrations": "estimated", "log10_prefactor_per_second_at_250_C": 11.6, "notes_on_the_results": {"doubts": ["A constrained structure stands in for its transition state, so its rate is rough.", "Its top is a structure with the whole precursor held where its way in between the inhibitors was hardest in the learned potential. That top, and so the barrier, are those of getting in between the inhibitors, and not of the change in bonds.", "The search moved inhibitors by up to 2.0 Å across the face, and the energies include that. No barrier to those moves was calculated, so the layer may block more than this shows.", "Other bonds changed too, or an inhibitor was pushed up, and the energies include that."]}}}, "SiO₂": {"note": "These take the layer as given, though r²SCAN+rVV10 doesn't show it to stay at 150 or 250 or 350 °C.", "cell": "1.45 nm², with 126 atoms in the slab and its layer, 1×1 k-points and a cutoff of 540 eV", "whole_molecule": {"held_by": "no bond or hydrogen bond, going by distances", "shortest_distances_Å": {"its O to an inhibitor's H": 2.62}, "height_of_its_Mo_above_the_undisturbed_layer's_highest_heavy_atom_Å": 1.3, "bader_charge_of_the_bound_molecule_e": -0.02, "binding_energy_eV": {"r²SCAN+rVV10": -0.61, "rev-vdW-DF2": -0.49, "optB88-vdW": -0.75, "HSE06-D3(BJ)": -0.63, "ωB97M-V": -0.64, "spread": "0.26 eV (43%)"}, "vibrations": "estimated", "desorption": {"log10_prefactor_per_second_at_250_C": 16.4, "log10_rate_constant_per_second": {"r²SCAN+rVV10": [10.5, 11.6, 12.4], "rev-vdW-DF2": [11.9, 12.8, "at once"], "optB88-vdW": [8.9, 10.3, 11.3], "HSE06-D3(BJ)": [10.3, 11.5, 12.2], "ωB97M-V": [10.1, 11.3, 12.1], "spread": [3.0, 2.5, null]}}}, "fastest_reaction_by_r²SCAN+rVV10_at_250_C": {"equation": "[C₂H₂N₃]* + Mo(CO)₆ → [C₂H₂N₃]Mo(CO)₅* + CO, where the inhibitor's group is in square brackets", "doubts": ["Some of these results are doubtful; see the notes after them."], "sort": "an attack at a lone pair of the inhibitor's N", "lengths_at_its_top_Å": {"Mo–C, parting": 2.76, "Mo–N, forming": 2.85}, "reaction_energy_with_the_by_product_in_the_gas_eV": {"r²SCAN+rVV10": 0.21, "rev-vdW-DF2": 0.25, "optB88-vdW": 0.08, "HSE06-D3(BJ)": 0.19, "ωB97M-V": 0.06, "spread": "0.19 eV (90%)"}, "desorption_barrier_of_the_by_product_eV": {"r²SCAN+rVV10": 0.19, "rev-vdW-DF2": 0.17, "optB88-vdW": 0.25, "HSE06-D3(BJ)": 0.21, "ωB97M-V": 0.19, "spread": "0.08 eV (42%)"}, "vibrations": "calculated and estimated", "log10_prefactor_per_second_at_250_C": 13.0, "notes_on_the_results": {"doubts": ["Its saddle wasn't followed down to the reactants and the products."]}}, "other_reactions": [{"equation": "Mo(CO)₆ → Mo(CO)₅* + CO", "r²SCAN+rVV10": {"reaction_energy_with_the_by_product_in_the_gas_eV": 1.13}}]}}, "precursor_on_a_layer_with_one_molecule_missing": {"SiO₂": {"note": "These take the layer as given, though r²SCAN+rVV10 doesn't show it to stay at 150 or 250 or 350 °C.", "cell": "1.45 nm², with 121 atoms in the slab and its layer, 1×1 k-points and a cutoff of 540 eV", "whole_molecule": {"held_by": "no bond or hydrogen bond, going by distances", "shortest_distances_Å": {"its O to an inhibitor's H": 2.48}, "height_of_its_Mo_above_the_undisturbed_layer's_highest_heavy_atom_Å": 0.4, "bader_charge_of_the_bound_molecule_e": -0.02, "binding_energy_eV": {"r²SCAN+rVV10": -0.69, "rev-vdW-DF2": -0.56, "optB88-vdW": -0.86, "HSE06-D3(BJ)": -0.73, "ωB97M-V": -0.75, "spread": "0.30 eV (43%)"}, "vibrations": "estimated", "desorption": {"log10_prefactor_per_second_at_250_C": 16.4, "log10_rate_constant_per_second": {"r²SCAN+rVV10": [9.5, 10.9, 11.7], "rev-vdW-DF2": [11.1, 12.1, 12.8], "optB88-vdW": [7.5, 9.3, 10.4], "HSE06-D3(BJ)": [9.0, 10.5, 11.4], "ωB97M-V": [8.8, 10.3, 11.3], "spread": [3.6, 2.8, 2.4]}}}, "other_reactions": [{"equation": "Mo(CO)₆ → Mo(CO)₅* + CO", "r²SCAN+rVV10": {"reaction_energy_with_the_by_product_in_the_gas_eV": 0.99}}]}}, "comparison": {"about": "These are calculated steps on ideal slabs, and no forecast of whether or where a film grows, even where the methods agree. A rule that we built on such steps called 22 of 50 published cases of selective deposition rightly (44%), where always saying “no selectivity” gets 25. What follows comes from the same states as the rates above. The precursor's uptake is how often an empty site gains it for at least a second. Where the bound molecule stays that long, every collision is assumed to count, less any that a calculated saddle before that state turns back. Otherwise it's the collisions times the chance of its likeliest reaction that leaves its central atom there. It has a range where a product can fall back or carry that atom off, or where the whole molecule, if it ignored its neighbours, would fill most sites but leaves within a second, as the further step that uses that state up takes a second or no time. Where r²SCAN+rVV10 has a by-product leave within that second, its calculated exit is the further step, and gives no range. By our own criterion the inhibitor stays where a lone molecule takes the layer's form within 100 s at 100 Pa, and then can't return to the gas within a second. A form that loses an H to a metal, or an acidic one to a bare metallic nitride's N or a metal's adsorbed O (whose hop to the metal is assumed), stays instead unless it's over 0.2 eV uphill in free energy, with that H adsorbed or gone as H₂ at 0.1 Pa, and always where we lack the H's energy. The layer is then taken to be complete, unless heat removes one of its molecules, or takes one over the top of a scission on a metal (other than a β hydrogen's), within a second, which may only thin it, and the precursor then has no rate. Nor has it where a form that wouldn't last crosses such a top, or loses one of two fragments other than H, sooner than it returns to the gas. Otherwise, where no form stays the surface is taken to be clean, though a few molecules may still break there, and where only another form does, whose layer wasn't calculated, the precursor has no rate. A layer is full by our own cut-off on what a further molecule gains, and a missing molecule's site is as it was before the inhibitor came. Further bonds, cross-links and reactions of a molecule's leftover ligands are left out, and only a few sorts of loss were searched. A form that has given off a by-product is assumed not to return, though on a hydroxylated oxide it might, by taking a neighbouring OH's proton.", "the_inhibitor's_fate": {"Mo(110)": {"note": "These leave out its decomposition, which has no calculated rate.", "r²SCAN+rVV10": ["stays unless it decomposes", "stays unless it decomposes", "stays unless it decomposes"], "rev-vdW-DF2": ["stays unless it decomposes", "stays unless it decomposes", "stays unless it decomposes"], "optB88-vdW": ["stays unless it decomposes", "stays unless it decomposes", "stays unless it decomposes"]}, "SiO₂": {"r²SCAN+rVV10": ["reacts too slowly to stay", "reacts too slowly to stay", "reacts too slowly to stay"], "rev-vdW-DF2": ["reacts too slowly to stay", "reacts too slowly to stay", "reacts too slowly to stay"], "optB88-vdW": ["reacts too slowly to stay", "reacts too slowly to stay", "is thinned by heat"], "HSE06-D3(BJ)": ["reacts too slowly to stay", "reacts too slowly to stay", "reacts too slowly to stay"], "ωB97M-V": ["reacts too slowly to stay", "reacts too slowly to stay", "reacts too slowly to stay"]}}, "log10_of_the_precursor's_uptake_on_Mo(110)_over_that_on_SiO₂": {"without the inhibitor": {"r²SCAN+rVV10": [9.9, 8.8, 8.1], "rev-vdW-DF2": [11.6, 10.3, 9.3], "optB88-vdW": [7.1, 6.6, 6.2], "spread": [4.5, 3.7, 3.1]}}, "at_250_C": {"the inhibitor": "By r²SCAN+rVV10, on Mo(110) the inhibitor stays unless it decomposes, and on SiO₂ it reacts too slowly to stay. On Mo(110) one more molecule would still lower the free energy, by about 1.0 eV, so a real layer is probably denser, and may block better. On Mo(110) no rate is given for the layer's loss by heat or H₂. On SiO₂ the inhibitor would react in about 10^2.8 s, so a longer dose or a slightly lower barrier would leave some of it. The film's own surface is like Mo(110), so in this model further doses of the inhibitor would fare on the film as they do there.", "without the inhibitor": "By r²SCAN+rVV10, on Mo(110) the precursor binds by 5.4 eV and stays, and is assumed to be taken up at every collision, which is an upper limit, as any barrier on its way in is left out. On Mo(110) its bound state already has a bond far longer than in the gas, and so is partly reacted. On SiO₂ the precursor is taken up by reacting (Mo(CO)₆ → Mo(CO)₅* + CO), at about 10^-5 s⁻¹. Its calculated uptake is at least tenfold faster on Mo(110) by all 3 methods."}}, "run_times": {"about": "Measured hours of all the calculations that this pair draws on, most of which other records share. A card is a GPU.", "programs": ["dft", "dft", "PET-MAD-S 1.6.0", "dft-python", "simple-dftd3 1.7"], "r²SCAN+rVV10": {"core_hours": 833.51}, "rev-vdW-DF2": {"core_hours": 105.55}, "optB88-vdW": {"core_hours": 103.46}, "HSE06-D3(BJ)": {"core_hours": 61.06, "card_hours": 0.09}, "ωB97M-V": {"core_hours": 177.53, "card_hours": 0.18}, "searches, and other runs": {"core_hours": 465.88, "card_hours": 0.31}}}